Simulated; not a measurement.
{"formula": "Cs2RbNpBr6", "space_group": "P2_1/c", "property": "effective masses", "method": {"name": "r²SCAN+rVV10 without spin–orbit coupling or phonons, as the bare bands' conductivity masses, averaged over each edge's carriers at 300 K", "program": "The DFT code and BoltzTraP2 26.3.1"}, "notes": ["A carrier's mass is the harmonic mean over directions.", "The distance to the next band is the least at one k-point, among the states within 0.1 eV of the edge.", "A density-of-states mass is that of one band with both spins which would hold as many carriers.", "The moments are held in their order, which a real crystal may have lost at 300 K. Another order, even of nearly the same energy, can halve or double a heavy mass.", "Values are capped at 50 mₑ. A heavier mass is only rough, and the interpolation's noise can make it far too light.", "In reality an actinide's 5f bands are much changed by spin–orbit coupling and by correlation, which are left out, so the figures for any edge that is made of them are only a rough guide.", "Coordinates of k are in the reciprocal axes of the conventional cell.", "The remaining notes are on the crystal's structure and ground state.", "A partly filled 5f shell has several states in r²SCAN, and a calculation can end in one that is up to 0.1 eV per atom above the lowest, with another gap and another ranking of the magnetic orders.", "The ground state's moments on neptunium are the spins alone, without the orbital moments that spin–orbit coupling brings. The real moments on neptunium, and their order, may be quite different, or they may vanish.", "r²SCAN puts the filled 5f levels of neptunium too high and the empty ones too low, so the real gap may be much wider than r²SCAN's, as it was by 1.5 to 2 eV in our tests of three dioxides.", "With spin–orbit coupling a gap in r²SCAN+rVV10 is usually too narrow, so it needn't be nearer the real one than the gap without.", "r²SCAN+rVV10 can choose the wrong magnetic order, or give one to a crystal that really has none."], "caution": "Some of these results are doubtful; see the notes after them.", "structure": {"cell": {"a": 7.87, "b": 8.885, "c": 14.375, "beta": 124.17}, "sites": [["Cs", "4e", 0.2897, 0.0838, 0.7534], ["Rb", "2a", 0, 0, 0], ["Np", "2d", 0.5, 0, 0.5], ["Br", "4e", 0.1694, 0.0312, 0.2663], ["Br", "4e", 0.2396, 0.6695, 0.0451], ["Br", "4e", 0.3881, 0.2145, 0.0489]], "relaxed_in": "r²SCAN+rVV10", "starting_structure": "a calculated one from the Alexandria database"}, "values": {"electron_mass_mₑ": "over 50", "electron_masses_by_direction_mₑ": {"at 16° from the normal to the ab plane": "over 50", "along b": "over 50", "at 16° from a": "over 50"}, "electron_density_of_states_mass_mₑ": 17, "effective_density_of_conduction_states_at_300_K_per_cm3": 1.8e+21, "conduction_bottom_at": "zone-boundary point k = (0.5, 0, −1)", "distance_to_the_next_conduction_band_of_its_spin_eV": 0.0, "distance_to_the_conduction_bottom_of_the_other_spin_eV": 0.78, "hole_mass_mₑ": "over 50", "hole_masses_by_direction_mₑ": {"along b": "over 50", "at 5° from the normal to the ab plane": "over 50", "at 5° from a": "over 50"}, "hole_density_of_states_mass_mₑ": 13, "effective_density_of_valence_states_at_300_K_per_cm3": 1.2e+21, "valence_top_at": "Γ", "distance_to_the_next_valence_band_of_its_spin_eV": 0.0, "distance_to_the_valence_top_of_the_other_spin_eV": 2.27}, "ground_state": {"method": "r²SCAN+rVV10", "program": "dft", "energy_above_hull_meV_per_atom": 28, "magnetic_order": "ferromagnetic", "kind_of_order_is_decided_in_this_method": false}, "notes_on_the_results": {"notes": ["Electrons, whose edge lies at the zone-boundary point k = (0.5, 0, −1): 600 mₑ at 16° from the normal to the ab plane, 760 along b and 1500 at 16° from a, with a harmonic mean of 830. Their density-of-states mass, that of one band with both spins which would hold as many carriers as all their valleys do, is 17.1 mₑ. At the edge's own wavevector, the next band of its spin lies 0.01 eV higher. Among the states within 0.1 eV of the edge, that vertical distance falls to zero. The other spin's edge lies about 0.78 eV higher.", "Holes, whose edge lies at Γ: 57 mₑ along b, 300 at 5° from the normal to the ab plane and 320 at 5° from a, with a harmonic mean of 120. Their density-of-states mass, that of one band with both spins which would hold as many carriers as all their valleys do, is 13.4 mₑ. Two bands of one spin meet at the edge, to within 5 meV. The other spin's edge lies about 2.27 eV lower.", "The gap of these bands, 1.92 eV, is well under HSE06's, 3.81, so their edges may be other states than the real ones, or have other shapes.", "The interpolation failed our checks on a uniform k-mesh of 72 points, so these masses are from one of 180, with any finer points near the band edges.", "A check of the slopes at some points suggests that the interpolation makes the electrons about 8% too heavy.", "The remaining notes are on the crystal's structure and ground state.", "The magnetic order is undecided, since the lowest states are too close to rank with confidence. The spins lie 7.9 Å or more apart and hardly couple, so they would be paramagnetic at all but the lowest temperatures."], "on_the_method": {"known_error": "We have no test on magnets or on bands as narrow as its electrons' and holes', whose masses depend strongly on the functional, and whose real carriers often hop as small polarons."}}, "run_times": {"this_property": ["r²SCAN+rVV10 single point with band energies, 8 runs (20 atoms, 64 k-points, spin-polarised): from 4.5 min (bands at 40 k-points) to 11 min (bands at 320 k-points) on 16 vCPUs (Intel Xeon), summing to 60 min.", "BoltzTraP2, band interpolation and Boltzmann transport, 2 runs (20 atoms, 14 bands): 3 s (25 irreducible k-points) and 3 s (70 irreducible k-points) on 4 vCPUs (Intel Xeon).", "Together these used 16 vCPU-hours."]}}